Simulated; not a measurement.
{"formula": "V4SiSe8", "space_group": "F-43m", "property": "phonon spectrum", "method": {"name": "harmonic phonons by finite displacements in r²SCAN", "program": "The DFT code for the forces and phonopy 4.13 for the interpolation, with our own scripts for the force constants and sums", "known_error": "In our tests on crystals that r²SCAN makes magnetic metals, the highest optical frequency at Γ, without any longitudinal shift, was typically 4% from the measured one and at worst 19% (12 crystals), but it gave a stable ferromagnet (hcp Co) a large imaginary mode in two programs."}, "notes": ["The force constants are from frozen waves at 4 distinct wavevectors, on a superlattice that is at least 14 Å across.", "The k-mesh stands for a supercell 43 Å across, and not the 48 or more that we aim at in a metal, to keep within our limits on one calculation's memory and time.", "Its magnetic state has less symmetry than its space group, as has any distortion that comes with it, which can split modes, and where it makes two kinds of one named point, the softer is listed.", "The electrons are smeared by 0.15 eV, which weakens any anomaly that comes from the Fermi surface.", "The sums over the modes are given whether or not the crystal survives to each temperature, and leave out anharmonicity, thermal expansion, the electrons' part and the spins' part.", "The k-points can move a metal's low modes far: in our tests a denser mesh raised one by half in one metal, and made a large imaginary one real in another.", "An instability that the Fermi surface causes between the calculated wavevectors could be missed, as could a weak one to a uniform strain.", "The Debye temperature is that of a Debye spectrum with the same mean frequency, and can lie far from the usual one, which rests on the sound waves.", "The dispersion's lines are in the reciprocal axes of the conventional cell, and run from Γ up to the wave that doubles the primitive cell. A point with * is interpolated, which is least sure for the lowest branches, and can make a real mode imaginary. The moments make some equivalent directions unlike. Each line is only one of those, and its indices don't say which.", "The remaining notes are on the crystal's structure and ground state.", "r²SCAN can give a metal moments that are too large, or that the real one lacks, and can choose the wrong order."], "caution": "Some of these results are doubtful; see the notes after them.", "structure": {"cell": {"a": 10.255}, "sites": [["V", "16e", 0.3931, 0.3931, 0.3931], ["Si", "4a", 0, 0, 0], ["Se", "16e", 0.1318, 0.1318, 0.1318], ["Se", "16e", 0.6286, 0.6286, 0.6286]], "relaxed_in": "r²SCAN", "starting_structure": "a calculated one, made by putting other elements into a structure from the Materials Project or the Crystallography Open Database and relaxing it with the learned potential PET-OMat"}, "values": {"has_imaginary_modes": false, "highest_frequency_cm-1": 374, "optical_frequencies_at_gamma_cm-1": [91, 98, 98, 112, 112, 120, 122, 127, 127, 133, 133, 134, 135, 140, 140, 147, 153, 155, 192, 195, 195, 195, 211, 231, 241, 241, 249, 249, 253, 292, 318, 318, 326, 362, 362, 374], "frequencies_at_zone_boundary_cm-1": {"L": [55, 60, 78, 82, 92, 105, 110, 110, 114, 119, 124, 131, 134, 136, 138, 142, 146, 152, 155, 160, 160, 177, 183, 192, 196, 201, 230, 240, 244, 247, 252, 255, 292, 313, 319, 328, 355, 359, 362], "X": [68, 68, 85, 85, 92, 97, 107, 107, 112, 117, 117, 121, 133, 133, 135, 145, 145, 150, 166, 166, 167, 184, 186, 193, 193, 201, 235, 242, 242, 242, 250, 254, 298, 314, 314, 325, 351, 351, 373]}, "dispersion_cm-1": {"(ζ, 0, 0)": {"ζ = 0": [0, 0, 0, 91, 98, 98, 112, 112, 120, 122, 127, 127, 133, 133, 134, 135, 140, 140, 147, 153, 155, 192, 195, 195, 195, 211, 231, 241, 241, 249, 249, 253, 293, 318, 318, 326, 362, 362, 374], "ζ = 1/2*": [45, 47, 64, 90, 95, 101, 108, 115, 119, 123, 124, 126, 127, 133, 136, 138, 144, 150, 151, 155, 161, 184, 187, 190, 197, 205, 231, 241, 243, 248, 250, 255, 291, 317, 318, 324, 358, 361, 363], "ζ = 1": [71, 73, 86, 89, 96, 104, 110, 113, 114, 118, 124, 127, 130, 132, 137, 140, 145, 145, 163, 163, 164, 179, 181, 187, 191, 196, 230, 241, 244, 248, 252, 259, 290, 316, 316, 324, 351, 353, 360]}, "(ζ, ζ, 0)": {"ζ = 0": [0, 0, 0, 91, 98, 98, 112, 112, 120, 122, 127, 127, 133, 133, 134, 135, 140, 140, 147, 153, 155, 192, 195, 195, 195, 211, 231, 241, 241, 249, 249, 253, 293, 318, 318, 326, 362, 362, 374], "ζ = 1/2*": [51, 64, 83, 86, 95, 95, 108, 111, 116, 117, 125, 131, 133, 135, 137, 143, 144, 151, 155, 158, 162, 176, 187, 191, 197, 202, 231, 240, 244, 247, 251, 255, 292, 314, 321, 325, 355, 360, 362], "ζ = 1": [68, 68, 85, 85, 92, 97, 107, 107, 112, 117, 117, 121, 133, 133, 135, 145, 145, 150, 166, 166, 167, 184, 186, 193, 193, 201, 235, 242, 242, 242, 250, 254, 298, 314, 314, 325, 351, 351, 373]}, "(ζ, ζ, ζ)": {"ζ = 0": [0, 0, 0, 91, 98, 98, 112, 112, 120, 122, 127, 127, 133, 133, 134, 135, 140, 140, 147, 153, 155, 192, 195, 195, 195, 211, 231, 241, 241, 249, 249, 253, 293, 318, 318, 326, 362, 362, 374], "ζ = 1/4*": [33, 37, 63, 88, 94, 95, 110, 115, 116, 122, 126, 128, 132, 133, 137, 138, 142, 147, 151, 157, 158, 183, 191, 193, 197, 206, 231, 240, 243, 248, 250, 254, 292, 316, 319, 326, 359, 361, 368], "ζ = 1/2": [55, 60, 78, 82, 92, 105, 110, 110, 114, 119, 124, 131, 134, 136, 138, 142, 146, 152, 155, 160, 160, 177, 183, 192, 196, 201, 230, 240, 244, 247, 252, 255, 292, 313, 319, 328, 355, 359, 362]}}, "density_of_states": {"bin_width_cm-1": 20, "percent_of_modes": [0, 1, 2, 3, 9, 10, 14, 11, 5, 10, 1, 3, 12, 0, 3, 5, 3, 5, 3]}, "mean_frequency_cm-1": 186, "mean_frequency_by_element_cm-1": {"V": 213, "Si": 323, "Se": 155}, "debye_temperature_of_the_mean_frequency_K": 356, "widest_gap_cm-1": 31, "branch_groups": [{"branches": 21, "range_cm-1": [0, 167], "kinetic_energy_percent": {"Se": 80, "V": 18}}, {"branches": 5, "range_cm-1": [176, 211], "kinetic_energy_percent": {"Se": 75, "V": 24}}, {"branches": 6, "range_cm-1": [229, 259], "kinetic_energy_percent": {"V": 71, "Se": 29}}, {"branches": 1, "range_cm-1": [290, 298], "kinetic_energy_percent": {"V": 77, "Se": 23}}, {"branches": 3, "range_cm-1": [312, 328], "kinetic_energy_percent": {"V": 62, "Se": 34}}, {"branches": 3, "range_cm-1": [351, 374], "kinetic_energy_percent": {"Si": 82, "Se": 13}}], "zero_point_energy_meV_per_atom": 34.5, "vibrational_free_energy_meV_per_atom": {"50 K": 34, "100 K": 31, "200 K": 14, "298 K": -14, "600 K": -142, "1000 K": -370}, "vibrational_entropy_J_per_K_mol_atoms": {"50 K": 2.8, "100 K": 10.0, "200 K": 22.6, "298 K": 31.5, "600 K": 48.2, "1000 K": 60.8}, "isochoric_heat_capacity_J_per_K_mol_atoms": {"50 K": 6.3, "100 K": 14.7, "200 K": 21.2, "298 K": 23.1, "600 K": 24.5, "1000 K": 24.8}, "isochoric_specific_heat_at_298_K_J_per_g_K": 0.347, "mean_on_site_force_constant_N_per_m": {"V": 156, "Si": 184, "Se": 131}, "rms_displacement_along_one_axis_at_298_K_Å": {"V": 0.087, "Si": 0.079, "Se": 0.085}, "rms_displacement_along_one_axis_at_0_K_Å": {"V": 0.044, "Si": 0.047, "Se": 0.041}}, "ground_state": {"method": "r²SCAN", "program": "dft", "energy_above_hull_meV_per_atom": 40, "magnetic_order": "antiferromagnetic"}, "notes_on_the_results": {"notes": ["The zone's boundary is listed only where a wave doubles the cell. The softest mode there has 72% of its kinetic energy on Se and 28% on V, and moves the atoms mostly across the wavevector.", "It's calculated as a metal, without LO–TO splitting, so if the real crystal has a gap, the top of each band of modes may be too low.", "The forces are those of its calculated antiferromagnetic order at 0 K.", "The remaining notes are on the crystal's structure and ground state.", "In its magnetic order, a distortion strains the crystal by up to 1.0% and shifts atoms by up to 0.04 Å, which is averaged out in the structure that is given.", "The ground state's bands, in r²SCAN, touch or overlap only slightly, and that functional can close a real gap."]}, "run_times": {"this_property": ["r²SCAN single point, 55 runs (spin-polarised): from 35 s (26 atoms, 108 k-points) to 4.1 min (52 atoms, 54 k-points) on 16 vCPUs, summing to 2.2 h.", "phonopy, phonon spectrum and thermal properties from given force constants (13 atoms): 2 s on 4 vCPUs (AMD EPYC).", "phonopy, phonon density of states from given force constants (13 atoms): 1 s on 4 vCPUs (AMD EPYC).", "phonopy, phonon dispersion from given force constants (13 atoms): 2 s on 4 vCPUs (AMD EPYC).", "Together these used 36 vCPU-hours."]}}